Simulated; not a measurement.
{"property": "core-level binding energies and their shifts (XPS)", "surface": "bare monoclinic ZrO₂(-111)", "species": "W(CO)6 (hexacarbonyltungsten), adsorbed whole. 3 of its O are each bonded to 1 Zr of the surface; 1 of its C is bonded to 1 O of the surface.", "structure_from": "r²SCAN+rVV10 in our DFT code relaxed it, after a search with a learned potential. It's the lowest structure found in which the adsorbate stays whole, and its reactions, which may lead lower, weren't searched for. In that functional it lies at -1.47 eV from the clean slab and the free adsorbate.", "series": ["Core levels after adsorption of the metal carbonyls on bare monoclinic ZrO₂(-111), changing the metal", "Core levels after adsorption of compounds of W on bare monoclinic ZrO₂(-111), changing the ligands", "Core levels after adsorption of W(CO)6 on bare oxides, changing the oxide", "Core levels after adsorption of W(CO)6 on monoclinic ZrO₂(-111), changing how the surface is ended"], "slab": "The slab was cut from the bulk crystal, with 3 trilayers, of which the lowest is held. Its back is bare and relaxed. Here its cell has 78 O, 36 Zr, W and 6 C in all, on 1.33 nm², which makes 0.75 of the added species per nm².", "definition": "A binding energy is the energy that takes one electron out of that atom's core shell, with the other electrons relaxed and the nuclei held, as in the main line of an X-ray photoelectron spectrum (XPS). It counts from the clean face's vacuum level, with the substrate's own lines held where they are on the clean face, as spectra are aligned in practice. A measured spectrum counts from the sample's Fermi level, and so lies several eV lower, so it's the distances between the lines here, the substrate's included, that compare with one. A shift is this line less the other, so that a positive one is a higher binding energy. Its initial-state part is the change in the depth of the shell's Kohn–Sham level without a hole, and its final-state part is the rest, which is negative where the hole is better screened. Satellites, multiplets and vibrations are left out.", "method": "Plane-wave PAW DFT in VASP 6.6.1, in r²SCAN, HSE06 and PBEsol, all on that one structure, with a cutoff of 450 eV, real-space projectors, Gaussian smearing of 0.05 eV, the Γ point, and the Coulomb kernel cut off across the vacuum. The PAW files are O, Zr_sv, W_sv_GW and C. Each energy is the difference of two self-consistent total energies, with and without the hole (ΔSCF). The hole is spherical and has no spin, and the rest of the core is frozen. The runs have no spin. The electron leaves the slab. Our own classical correction turns the thin slab, with a hole in every cell, into a thick solid with one hole. It treats the hole as a charge in a layered dielectric (after Komsa and Pasquarello, Phys. Rev. Lett. 110, 095505, 2013), whose permittivity is the slab's own answer to a field in r²SCAN. With a hole the bands' fillings are held, with few or no empty bands, so VASP's warnings of too few bands and of their order are expected. The energy is minimised until a step gains under 3 meV, or for at most 16 steps (twice, if those still gain over 30), in PBEsol from the ground state's orbitals, and then in each other functional from the last one's. That aims at the state which grows out of the ground state, though where the hole pulls an empty level down, electrons can drift into it. Charges are Bader's, from critic2, and count the hole's own. They're only a rough guide to a shift, since a hole makes its atom's basin swell, and the border between two atoms of one element moves easily. So a species' gain of Bader electrons overstates what the hole draws from the slab, most of all where its atom is bonded to the surface. A bond here is a distance within about 0.4 Å of the sum of two covalent radii.", "scale": "The calculation gives only differences, so each functional is made to match one measured line of each element, which no shift depends on: W 4f7/2 at 31.4 eV from the Fermi level in tungsten (as given by the X-Ray Data Booklet), with HSE06 made to match r²SCAN on a smaller cell of it; O 1s at 539.9 eV in H2O gas (as given by Ozaki et al., 2016); C 1s at 290.84 eV in CH4 gas (as given by Wang and Chong, 2025); Zr 3d5/2 at 178.8 eV from the Fermi level in zirconium (as given by the X-Ray Data Booklet), with HSE06 made to match r²SCAN on ZrCl4 gas instead. ", "known_errors": "Our lab check was on OH, water and small molecules on oxides, half of them on TiO₂. r²SCAN missed 14 measured shifts between two lines of one element in one sample by 0.30 eV on average, or 11% of their mean size (HSE06 by 0.31 eV and PBEsol by 0.29 eV), and by 1.1 at most, and had the right sign in 14 of the 14 of 0.2 eV or more. It missed 4 distances between lines of unlike elements by 0.34 eV on average, or 0.16% (HSE06 by 0.26 eV and PBEsol by 0.53 eV), and by 0.5 at most. That met our own marks. It had no case like this one, with such a species on this sort of substrate, so these values' errors may be larger. A transition metal's own line in a compound is less sure: r²SCAN missed 6 measured shifts of Ti, Cr, Fe and Co between gases by 0.45 eV on average, or 18% (HSE06 by 0.30 eV). The scale of W and Zr is set in a metallic crystal, and carries over to other materials less well. On such scales r²SCAN's binding energies of gases were off from measurements by -0.1 to +0.1 eV for Sn, -1.2 to -0.3 eV for Ti, -1.1 to -0.3 eV for Cr, +0.3 to +0.4 eV for Fe and +0.2 to +0.9 eV for Co (at most 0.3%), and no other element was tested. A distance between such a line and another element's has that error too, and shifts between like compounds should be surer. On the molecules by which we chose the PAW files, r²SCAN's shifts differed on average from those of all-electron PySCF, whose whole core relaxes, by 0.07 eV for W (1%; 4 molecules; 0.03 eV in the final-state part alone), 0.03 eV for O (2%; 8 molecules; 0.05 eV in the final-state part alone), 0.05 eV for C (1%; 10 molecules; 0.03 eV in the final-state part alone) and 0.05 eV for Zr (2%; 4 molecules; 0.05 eV in the final-state part alone). In tests on a few insulators and semiconductors, a line moved by 0.03 eV on average and 0.16 at most with the holes twice as far apart, at the same coverage (21 holes, in PBEsol); by 0.03 eV on average and 0.10 at most with a thicker slab (9 holes, in PBEsol); by 0.01 eV on average and 0.08 at most with a finer k-mesh (15 holes, in PBEsol); by 0.03 eV on average and 0.13 at most with a cutoff of 600 eV and exact projectors (9 holes, in r²SCAN). Between our thin slabs of one compound, the distance of the substrate's own lines from each other varies by up to about 0.4 eV (0.7 in SrTiO₃). No shift of a surface species from a free molecule was checked against measurements, and such a one also has the error of the face's vacuum level. The lines are for this coverage, and include the field of the species in the other cells. In three PBEsol tests outside metals, a quarter of the coverage moved a line by 0.14 to 0.37 eV, or 14 to 27% of the species' change to the vacuum level. A line also depends on its structure: bonds 0.02 Å shorter moved one molecule's Hf 4f by 0.22 eV.", "substrate": {"about": "Its own lines are of a hole on one atom near the clean slab's middle, which is only 4 Å under its outermost atoms, moved by their initial-state shifts to the mean of that element's atoms there.", "binding_energy_eV": {"Zr 3d5/2": {"r²SCAN": 186.73, "HSE06": 186.76, "PBEsol": 186.43}, "O 1s": {"r²SCAN": 535.15, "HSE06": 535.18, "PBEsol": 535.34}}, "standard_deviation_of_those_atoms'_levels_in_r²SCAN_eV": {"Zr": 0.09, "O": 0.29}, "electronic_permittivity_in_the_slab's_middle_in_r²SCAN": 4.9, "change_of_the_vacuum_level_from_the_clean_face's_in_r²SCAN_eV": 0.57}, "lines": [{"line": "W 4f7/2", "atom": "W1", "which_is": "W in W(CO)6, bonded to 6 C", "atoms_like_it_with_itself": 1, "bond_lengths_ang": {"C": [1.98, 1.98, 2.04, 2.05, 2.09, 2.22]}, "height_over_the_clean_face's_outermost_heavy_atom_ang": 2.8, "binding_energy_eV": {"r²SCAN": 36.38, "HSE06": 36.17, "PBEsol": 36.29}, "in_r²SCAN": {"bader_charge_without_and_with_the_hole_e": [1.59, 1.3], "species'_gain_of_bader_electrons_with_the_hole": 0.17, "correction_for_the_hole's_images_already_included_eV": 2.79}}, {"line": "O 1s", "atom": "O2", "which_is": "O in W(CO)6, bonded to C, and to Zr of the surface", "atoms_like_it_with_itself": 1, "bond_lengths_ang": {"C": [1.27], "surface Zr": [2.2]}, "height_over_the_clean_face's_outermost_heavy_atom_ang": 1.3, "binding_energy_eV": {"r²SCAN": 536.21, "HSE06": 536.21, "PBEsol": 536.3}, "shifts": [{"from": "the substrate's own line", "eV": {"r²SCAN": 1.06, "HSE06": 1.03, "PBEsol": 0.96}, "initial-state_part_in_r²SCAN_eV": 0.35, "final-state_part_in_r²SCAN_eV": 0.71}], "in_r²SCAN": {"bader_charge_without_and_with_the_hole_e": [-1.23, -0.74], "species'_gain_of_bader_electrons_with_the_hole": 0.27, "correction_for_the_hole's_images_already_included_eV": 2.62}}, {"line": "O 1s", "atom": "O3", "which_is": "O in W(CO)6, bonded to C, and to Zr of the surface", "atoms_like_it_with_itself": 2, "bond_lengths_ang": {"C": [1.17], "surface Zr": [2.43]}, "height_over_the_clean_face's_outermost_heavy_atom_ang": 1.3, "binding_energy_eV": {"r²SCAN": 537.91, "HSE06": 537.88, "PBEsol": 537.92}, "shifts": [{"from": "the substrate's own line", "eV": {"r²SCAN": 2.76, "HSE06": 2.7, "PBEsol": 2.58}, "initial-state_part_in_r²SCAN_eV": 2.13, "final-state_part_in_r²SCAN_eV": 0.63}], "in_r²SCAN": {"bader_charge_without_and_with_the_hole_e": [-1.23, -0.76], "species'_gain_of_bader_electrons_with_the_hole": 0.16, "range_of_the_like_atoms'_initial-state_shifts_from_this_one_eV": [0.0, 0.17], "correction_for_the_hole's_images_already_included_eV": 2.74}}, {"line": "C 1s", "atom": "C4", "which_is": "C in W(CO)6, bonded to O and W, and to O of the surface", "atoms_like_it_with_itself": 1, "bond_lengths_ang": {"O": [1.27], "W": [2.22], "surface O": [1.32]}, "height_over_the_clean_face's_outermost_heavy_atom_ang": 1.2, "doubt": "Its energy was slow to settle, probably as electrons drifted into a level that the hole pulls down. So every functional's value may include some or all of that transfer, and a measured line may be split, or lie higher. ", "binding_energy_eV": {"r²SCAN": 292.06, "HSE06": 292.38, "PBEsol": 292.06}, "in_r²SCAN": {"bader_charge_without_and_with_the_hole_e": [1.22, 0.38], "species'_gain_of_bader_electrons_with_the_hole": 0.71, "correction_for_the_hole's_images_already_included_eV": 2.68}}, {"line": "O 1s", "atom": "O5", "which_is": "O in W(CO)6, bonded to C", "atoms_like_it_with_itself": 1, "bond_lengths_ang": {"C": [1.15]}, "height_over_the_clean_face's_outermost_heavy_atom_ang": 5.3, "binding_energy_eV": {"r²SCAN": 537.75, "HSE06": 537.78, "PBEsol": 537.74}, "shifts": [{"from": "the substrate's own line", "eV": {"r²SCAN": 2.6, "HSE06": 2.6, "PBEsol": 2.41}, "initial-state_part_in_r²SCAN_eV": 1.84, "final-state_part_in_r²SCAN_eV": 0.76}], "in_r²SCAN": {"bader_charge_without_and_with_the_hole_e": [-1.14, -0.68], "species'_gain_of_bader_electrons_with_the_hole": 0.16, "correction_for_the_hole's_images_already_included_eV": 2.9}}, {"line": "O 1s", "atom": "O6", "which_is": "O in W(CO)6, bonded to C", "atoms_like_it_with_itself": 2, "bond_lengths_ang": {"C": [1.15]}, "height_over_the_clean_face's_outermost_heavy_atom_ang": 2.9, "binding_energy_eV": {"r²SCAN": 538.12, "HSE06": 538.18, "PBEsol": 538.08}, "shifts": [{"from": "the substrate's own line", "eV": {"r²SCAN": 2.97, "HSE06": 3.0, "PBEsol": 2.74}, "initial-state_part_in_r²SCAN_eV": 2.2, "final-state_part_in_r²SCAN_eV": 0.77}], "in_r²SCAN": {"bader_charge_without_and_with_the_hole_e": [-1.16, -0.69], "species'_gain_of_bader_electrons_with_the_hole": 0.14, "range_of_the_like_atoms'_initial-state_shifts_from_this_one_eV": [0.0, 0.2], "correction_for_the_hole's_images_already_included_eV": 2.81}}, {"line": "C 1s", "atom": "C7", "which_is": "C in W(CO)6, bonded to O and W", "atoms_like_it_with_itself": 5, "bond_lengths_ang": {"O": [1.17], "W": [1.98]}, "height_over_the_clean_face's_outermost_heavy_atom_ang": 1.9, "binding_energy_eV": {"r²SCAN": 291.42, "HSE06": 291.76, "PBEsol": 291.42}, "in_r²SCAN": {"bader_charge_without_and_with_the_hole_e": [0.73, 0.14], "species'_gain_of_bader_electrons_with_the_hole": 0.17, "range_of_the_like_atoms'_initial-state_shifts_from_this_one_eV": [-0.35, 0.13], "correction_for_the_hole's_images_already_included_eV": 2.79}}, {"line": "Zr 3d5/2", "atom": "Zr8", "which_is": "surface Zr bonded to 6 O, and to O of the species", "atoms_like_it_with_itself": 3, "bond_lengths_ang": {"O": [2.07, 2.13, 2.13, 2.15, 2.16, 2.16], "species O": [2.46]}, "height_over_the_clean_face's_outermost_heavy_atom_ang": -1.4, "doubt": "Its energy was slow to settle, probably as electrons drifted into a level that the hole pulls down. So every functional's value may include some or all of that transfer, and a measured line may be split, or lie higher. ", "binding_energy_eV": {"r²SCAN": 186.74, "HSE06": 186.8, "PBEsol": 186.43}, "shifts": [{"from": "the substrate's own line", "eV": {"r²SCAN": 0.01, "HSE06": 0.04, "PBEsol": 0.0}, "initial-state_part_in_r²SCAN_eV": 0.03, "final-state_part_in_r²SCAN_eV": -0.02}], "in_r²SCAN": {"bader_charge_without_and_with_the_hole_e": [2.65, 2.67], "range_of_the_like_atoms'_initial-state_shifts_from_this_one_eV": [0.0, 0.1], "correction_for_the_hole's_images_already_included_eV": 2.39}}, {"line": "O 1s", "atom": "O9", "which_is": "surface O bonded to 2 Zr, and to C of the species", "atoms_like_it_with_itself": 1, "bond_lengths_ang": {"Zr": [2.14, 2.32], "species C": [1.32]}, "height_over_the_clean_face's_outermost_heavy_atom_ang": 0.1, "binding_energy_eV": {"r²SCAN": 536.46, "HSE06": 536.46, "PBEsol": 536.57}, "shifts": [{"from": "the substrate's own line", "eV": {"r²SCAN": 1.31, "HSE06": 1.28, "PBEsol": 1.23}, "initial-state_part_in_r²SCAN_eV": 0.72, "final-state_part_in_r²SCAN_eV": 0.59}], "in_r²SCAN": {"bader_charge_without_and_with_the_hole_e": [-1.31, -0.79], "correction_for_the_hole's_images_already_included_eV": 2.55}}], "agreement_of_the_functionals": {"shifts_whose_sign_they_agree_on": 5, "shifts_whose_sign_they_disagree_on": 0, "other_shifts_within_0.1_eV_of_zero_in_one_or_more": 1, "their_mean_span": "0.14 eV, or 8% of the shifts' mean size"}, "clean_face's_top_atoms'_binding_energies_in_r²SCAN_eV": ["O bonded to 2 Zr, 0.0 Å deep: 534.21", "Zr bonded to 6 O, 1.4 Å deep: 186.75", "O bonded to 3 Zr, 0.4 Å deep: 534.88", "Zr bonded to 7 O, 1.4 Å deep: 186.50", "O bonded to 4 Zr, 2.1 Å deep: 535.05", "O bonded to 3 Zr, 0.9 Å deep: 534.73", "O bonded to 3 Zr, 2.5 Å deep: 534.99"], "structure": {"about": "In Å, with z along the outward normal. The atoms with lines are numbered, and the rest of the species and the slab's nearest atoms follow.", "cell_ang": [[11.97, 0.0, 0.0], [-4.981, 11.115, 0.0], [0.0, 0.0, 25.0]], "atoms": ["W1 0.00 0.00 0.00", "O2 -2.74 -0.03 -1.51", "O3 2.77 -0.34 -1.45", "C4 -1.52 -0.42 -1.55", "O5 1.73 0.77 2.56", "O6 -0.12 -3.18 0.10", "C7 1.72 -0.26 -0.94", "Zr8 0.22 2.10 -4.16", "O9 -1.25 -1.02 -2.70", "C -1.65 0.40 1.22", "O -2.50 0.66 1.93", "C -0.08 -2.04 0.19", "C 0.03 1.73 -0.96", "O 0.08 2.59 -1.76", "C 1.12 0.48 1.63", "O -1.74 1.51 -3.82", "O 1.43 3.68 -4.93", "O 2.18 1.69 -3.43", "Zr -0.26 -1.93 -4.37", "O 0.65 0.07 -4.70", "O -0.15 2.01 -6.29", "O -0.96 3.91 -4.06", "Zr -3.12 -0.06 -3.68", "Zr 2.72 -0.37 -3.88", "O -2.06 -0.98 -5.21", "O -1.55 -3.49 -3.88", "O 1.50 -2.01 -3.31", "O -4.18 1.81 -3.29", "O -4.21 -2.02 -3.35", "O 3.98 -2.15 -3.68", "O 4.74 0.19 -4.00", "Zr 1.01 0.18 -6.82", "Zr -2.95 3.33 -3.99", "Zr 1.15 3.63 -7.08", "Zr 0.31 5.57 -4.24", "Zr 3.32 3.59 -3.71", "O 2.29 1.76 -7.00"]}, "run_times": ["the ground state of a slab in VASP, in PBEsol and then r²SCAN and then HSE06, with its answer to a field (121 atoms): 3,992 s on 16 vCPUs (Intel Xeon).", "a core hole of a slab in VASP, in PBEsol and then r²SCAN and then HSE06, 9 runs (121 atoms): 2,239 to 2,764 s each on 16 vCPUs (AMD EPYC, Intel Xeon)."]}